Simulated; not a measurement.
{"formula": "C12H18MoS6", "space_group": "P-1", "property": "electric field gradients and quadrupole couplings", "method": {"name": "r²SCAN+rVV10", "program": "dft", "known_error": "In our tests on 74 crystals, 83 quadrupole couplings of various elements lay typically 10% from the measured ones, and within 25% four times in five, though small ones can be far off."}, "notes": ["The gradients are for atoms at rest. Vzz is the tensor's principal value of largest size. A coupling is the size of eQVzz/h, for the isotope's tabulated quadrupole moment Q (Stone, IAEA, INDC(NDS)-0833, 2021). A site's number counts its element's sites in the structure's order.", "Our tests had no ²H. Where water or a CH₃, NH₃ or NH₄ group turns, a measured coupling is an average, and can be far smaller."], "caution": "Some of these results are doubtful; see the notes after them.", "values": {"sites": {"Mo": {"Vzz_1e21_V_per_m2": -18.7, "asymmetry": 0.12, "isotope": "95Mo", "quadrupole_coupling_size_MHz": 9.97, "highest_NQR_line_MHz": 2.98}, "C1": {"Vzz_1e21_V_per_m2": -1.9, "asymmetry": 0.85}, "C2": {"Vzz_1e21_V_per_m2": 1.01, "asymmetry": 0.45}, "C3": {"Vzz_1e21_V_per_m2": -2.06, "asymmetry": 0.85}, "C4": {"Vzz_1e21_V_per_m2": 1.0, "asymmetry": 0.23}, "C5": {"Vzz_1e21_V_per_m2": 1.02, "asymmetry": 0.38}, "C6": {"Vzz_1e21_V_per_m2": -1.98, "asymmetry": 0.89}, "C7": {"Vzz_1e21_V_per_m2": 0.98, "asymmetry": 0.55}, "C8": {"Vzz_1e21_V_per_m2": -2.0, "asymmetry": 0.85}, "C9": {"Vzz_1e21_V_per_m2": -2.03, "asymmetry": 0.88}, "C10": {"Vzz_1e21_V_per_m2": 1.07, "asymmetry": 0.55}, "C11": {"Vzz_1e21_V_per_m2": -2.05, "asymmetry": 0.9}, "C12": {"Vzz_1e21_V_per_m2": 0.95, "asymmetry": 0.37}, "H1": {"Vzz_1e21_V_per_m2": 2.82, "asymmetry": 0.04, "isotope": "2H", "quadrupole_coupling_size_MHz": 0.195, "highest_NQR_line_MHz": 0.148}, "H2": {"Vzz_1e21_V_per_m2": 2.8, "asymmetry": 0.04, "isotope": "2H", "quadrupole_coupling_size_MHz": 0.194, "highest_NQR_line_MHz": 0.147}, "H3": {"Vzz_1e21_V_per_m2": 2.75, "asymmetry": 0.03, "isotope": "2H", "quadrupole_coupling_size_MHz": 0.19, "highest_NQR_line_MHz": 0.144}, "H4": {"Vzz_1e21_V_per_m2": 2.79, "asymmetry": 0.03, "isotope": "2H", "quadrupole_coupling_size_MHz": 0.193, "highest_NQR_line_MHz": 0.146}, "H5": {"Vzz_1e21_V_per_m2": 2.7, "asymmetry": 0.02, "isotope": "2H", "quadrupole_coupling_size_MHz": 0.186, "highest_NQR_line_MHz": 0.141}, "H6": {"Vzz_1e21_V_per_m2": 2.76, "asymmetry": 0.04, "isotope": "2H", "quadrupole_coupling_size_MHz": 0.191, "highest_NQR_line_MHz": 0.145}, "H7": {"Vzz_1e21_V_per_m2": 2.74, "asymmetry": 0.03, "isotope": "2H", "quadrupole_coupling_size_MHz": 0.19, "highest_NQR_line_MHz": 0.144}, "H8": {"Vzz_1e21_V_per_m2": 2.77, "asymmetry": 0.03, "isotope": "2H", "quadrupole_coupling_size_MHz": 0.191, "highest_NQR_line_MHz": 0.145}, "H9": {"Vzz_1e21_V_per_m2": 2.77, "asymmetry": 0.03, "isotope": "2H", "quadrupole_coupling_size_MHz": 0.191, "highest_NQR_line_MHz": 0.145}, "H10": {"Vzz_1e21_V_per_m2": 2.7, "asymmetry": 0.04, "isotope": "2H", "quadrupole_coupling_size_MHz": 0.187, "highest_NQR_line_MHz": 0.142}, "H11": {"Vzz_1e21_V_per_m2": 2.76, "asymmetry": 0.04, "isotope": "2H", "quadrupole_coupling_size_MHz": 0.191, "highest_NQR_line_MHz": 0.145}, "H12": {"Vzz_1e21_V_per_m2": 2.83, "asymmetry": 0.04, "isotope": "2H", "quadrupole_coupling_size_MHz": 0.195, "highest_NQR_line_MHz": 0.148}, "H13": {"Vzz_1e21_V_per_m2": 2.82, "asymmetry": 0.04, "isotope": "2H", "quadrupole_coupling_size_MHz": 0.195, "highest_NQR_line_MHz": 0.148}, "H14": {"Vzz_1e21_V_per_m2": 2.86, "asymmetry": 0.04, "isotope": "2H", "quadrupole_coupling_size_MHz": 0.197, "highest_NQR_line_MHz": 0.15}, "H15": {"Vzz_1e21_V_per_m2": 2.72, "asymmetry": 0.03, "isotope": "2H", "quadrupole_coupling_size_MHz": 0.188, "highest_NQR_line_MHz": 0.143}, "H16": {"Vzz_1e21_V_per_m2": 2.73, "asymmetry": 0.03, "isotope": "2H", "quadrupole_coupling_size_MHz": 0.189, "highest_NQR_line_MHz": 0.143}, "H17": {"Vzz_1e21_V_per_m2": 2.78, "asymmetry": 0.03, "isotope": "2H", "quadrupole_coupling_size_MHz": 0.192, "highest_NQR_line_MHz": 0.146}, "H18": {"Vzz_1e21_V_per_m2": 2.76, "asymmetry": 0.04, "isotope": "2H", "quadrupole_coupling_size_MHz": 0.191, "highest_NQR_line_MHz": 0.145}, "S1": {"Vzz_1e21_V_per_m2": 12.0, "asymmetry": 0.87, "Vzz_axis": "at 12° to its shortest bond (to C)", "isotope": "33S", "quadrupole_coupling_size_MHz": 20.2, "highest_NQR_line_MHz": 11.3}, "S2": {"Vzz_1e21_V_per_m2": 12.0, "asymmetry": 0.91, "Vzz_axis": "at 13° to its shortest bond (to C)", "isotope": "33S", "quadrupole_coupling_size_MHz": 20.1, "highest_NQR_line_MHz": 11.4}, "S3": {"Vzz_1e21_V_per_m2": 11.9, "asymmetry": 0.97, "Vzz_axis": "at 13° to its shortest bond (to C)", "isotope": "33S", "quadrupole_coupling_size_MHz": 19.9, "highest_NQR_line_MHz": 11.4}, "S4": {"Vzz_1e21_V_per_m2": 12.4, "asymmetry": 0.75, "Vzz_axis": "at 13° to its shortest bond (to C)", "isotope": "33S", "quadrupole_coupling_size_MHz": 20.8, "highest_NQR_line_MHz": 11.3}, "S5": {"Vzz_1e21_V_per_m2": 12.2, "asymmetry": 0.86, "Vzz_axis": "at 13° to its shortest bond (to C)", "isotope": "33S", "quadrupole_coupling_size_MHz": 20.4, "highest_NQR_line_MHz": 11.4}, "S6": {"Vzz_1e21_V_per_m2": 12.1, "asymmetry": 0.82, "Vzz_axis": "at 13° to its shortest bond (to C)", "isotope": "33S", "quadrupole_coupling_size_MHz": 20.2, "highest_NQR_line_MHz": 11.2}}}, "structure": {"cell": {"a": 6.993, "b": 8.846, "c": 14.493, "alpha": 82.43, "beta": 83.09, "gamma": 71.64}, "sites": [["Mo", "2i", 0.2321, 0.0361, 0.2527], ["C", "2i", 0.0374, 0.7913, 0.5625], ["C", "2i", 0.124, 0.5331, 0.2472], ["C", "2i", 0.1565, 0.1944, 0.4557], ["C", "2i", 0.1427, 0.3233, 0.9533], ["C", "2i", 0.1974, 0.258, 0.5396], ["C", "2i", 0.2121, 0.6669, 0.2475], ["C", "2i", 0.2179, 0.714, 0.4994], ["C", "2i", 0.2181, 0.248, 0.046], ["C", "2i", 0.4091, 0.6394, 0.2667], ["C", "2i", 0.4277, 0.7476, 1.0086], ["C", "2i", 0.4171, 0.2155, 0.0637], ["C", "2i", 0.451, 0.5258, 0.7132], ["H", "2i", -0.022, 0.362, 0.9568], ["H", "2i", 0.0355, 0.4215, 0.7654], ["H", "2i", 0.1389, 0.4578, 0.3139], ["H", "2i", 0.0983, 0.3801, 0.5467], ["H", "2i", 0.1681, 0.1845, 0.6035], ["H", "2i", 0.1951, 0.4268, 0.9278], ["H", "2i", 0.2042, 0.4541, 0.1936], ["H", "2i", 0.1906, 0.7549, 0.4263], ["H", "2i", 0.2539, 0.5834, 0.5076], ["H", "2i", 0.1987, 0.2373, 0.901], ["H", "2i", 0.2861, 0.7651, 0.9783], ["H", "2i", 0.3081, 0.5236, 0.6917], ["H", "2i", 0.3498, 0.744, 0.5146], ["H", "2i", 0.354, 0.2568, 0.537], ["H", "2i", 0.3965, 0.8264, 0.0645], ["H", "2i", 0.4178, 0.593, 0.7745], ["H", "2i", 0.4807, 0.6247, 0.0417], ["H", "2i", 0.4814, 0.4046, 0.3417], ["S", "2i", 0.0476, 0.2034, 0.132], ["S", "2i", 0.0654, 0.8581, 0.2172], ["S", "2i", 0.0768, 0.8759, 0.6551], ["S", "2i", 0.3578, 0.0876, 0.387], ["S", "2i", 0.4925, 0.1341, 0.1723], ["S", "2i", 0.5047, 0.7963, 0.2616]], "relaxed_in": "r²SCAN+rVV10", "starting_structure": "a measured one from the Crystallography Open Database"}, "ground_state": {"method": "r²SCAN+rVV10", "program": "dft", "energy_above_hull_meV_per_atom": 113, "magnetic_order": "none"}, "notes_on_the_results": {"notes": ["By Löwdin's projections, S4's p orbital along the axis of Vzz holds 1.10 electrons, and the two across it 1.56 each on average; S5's p orbital along the axis of Vzz holds 1.10 electrons, and the two across it 1.56 each on average; S6's p orbital along the axis of Vzz holds 1.10 electrons, and the two across it 1.56 each on average. These counts move charge from anions to cations, so they compare only between sites with like neighbours, and to about 0.03 electron. In our tests such counts followed large changes of a gradient, but not always those of about 10%.", "Where the asymmetry is near 1, Vzz's sign and axis say little.", "The remaining notes are on the crystal's structure and ground state.", "In our tests on crystals of molecules, so narrow a gap in r²SCAN+rVV10 was typically 25 to 40% narrower than HSE06's."]}, "run_times": {"this_property": ["r²SCAN+rVV10 single point with electric field gradients (74 atoms, 60 k-points): 27 s on 16 vCPUs (AMD EPYC).", "r²SCAN+rVV10 single point (74 atoms, 60 k-points): 39 s on 16 vCPUs (AMD EPYC).", "Together these used 18 vCPU-minutes."]}}